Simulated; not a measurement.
{"formula": "CsMnAcBr6", "space_group": "P-31c", "property": "magnetic ordering temperature, exchange couplings and magnons", "method": {"name": "r²SCAN+U+rVV10 (U = 1.7 eV on Mn) fit to collinear orders' energies, with a classical Monte Carlo", "program": "The DFT code and UppASD 6.0.2", "known_error": "On oxides and fluorides with a U it was mostly too low, and came within a quarter of the measured ordering temperature for 7 of 9 in our first test but only 1 of 11 in a second, where it gave 0.1 to 2 times the measured one, and it was far too high for a ferromagnetic iodide."}, "notes": ["These values belong to the calculated collinear order, which may well not be the real one, and another order would have others.", "The couplings are from the energies of collinear orders, with the relaxed crystal held. 9 runs were made, in cells of up to 36 atoms. The k-meshes have 9 to 18 points.", "The Curie–Weiss temperature is much rougher than an ordering temperature, and can have the wrong sign where couplings compete.", "With the same couplings, quantum spins S would have mean-field and Curie–Weiss temperatures (S + 1)/S times as large as these classical ones.", "With a U the couplings and magnons may still be too strong. Classical spins order too low, which can hide that in the temperature.", "The values leave out spin–orbit coupling.", "The remaining notes are on the crystal's structure and ground state.", "In our tests on five chlorides and bromides, the gap in r²SCAN with a U was up to 1.5 eV too narrow.", "r²SCAN+U+rVV10 can choose the wrong magnetic order, or give one to a crystal that really has none."], "caution": "Some of these results are doubtful; see the notes after them.", "structure": {"cell": {"a": 7.483, "c": 15.306}, "sites": [["Cs", "2b", 0, 0, 0], ["Mn", "2c", "1/3", "2/3", 0.25], ["Ac", "2d", "2/3", "1/3", 0.25], ["Br", "12i", 0.0329, 0.3889, 0.1434]], "relaxed_in": "r²SCAN+U+rVV10 (U = 1.7 eV on Mn)", "starting_structure": "a calculated one from the Alexandria database"}, "values": {"curie_temperature_K": null}, "ground_state": {"method": "r²SCAN+U+rVV10", "program": "dft", "energy_above_hull_meV_per_atom": 119, "magnetic_order": "ferromagnetic", "kind_of_order_is_decided_in_this_method": false}, "notes_on_the_results": {"notes": ["The fit is too poor for any of the figures below to be given as a value. Such a misfit comes from couplings of more than two spins, from orbitals that are filled differently in different orders, or from longer couplings than could be fitted.", "They are fitted to E = −Σ J e·e over pairs of unit vectors, so a positive J favours parallel spins. There are 2 couplings, out to 8.8 Å, which take in those of longer bonds. The fit misses the energies by 0.02 meV per spin, where those energies span 0.11 meV per spin. The spins are Mn 5.0 μB, by the orders' net moments.", "The chief couplings in meV, each with the first atom's number of such neighbours: Mn–Mn −0.02 (6 at 7.48 Å), −0.01 (6 at 8.79 Å).", "All of one atom's couplings add up to: Mn −0.15 meV.", "Cooled in UppASD, the model ends in a spiral or canted state, 0.10 meV per spin below this order. In that state the Mn–Mn pairs at 7.48 Å that are parallel in this order have a mean cosine of −0.47, and the Mn–Mn pairs at 8.79 Å that are parallel in this order have a mean cosine of −0.14.", "In a classical Monte Carlo (UppASD) the cooled state orders at 0.07 K, against 0.21 K in mean field. That state isn't the collinear order that was calculated. Many other orders have almost the same energy, and the order in which the simulated sample began may only be frozen in, so the Monte Carlo's figure is an upper bound. The Curie–Weiss temperature is −0.58 K for these classical spins.", "The remaining notes are on the crystal's structure and ground state.", "The magnetic order is undecided, since the lowest states are too close to rank with confidence. The spins lie 7.5 Å or more apart and hardly couple, so they would be paramagnetic at all but the lowest temperatures.", "The gap depends on the order: in r²SCAN+U+rVV10 and on the same k-points, another state, with opposed spins and no net moment, has a gap that is 0.13 eV wider."]}, "run_times": {"this_property": ["r²SCAN+U+rVV10 single point, 2 runs (18 atoms, 18 k-points, spin-polarised): 2.4 to 3.1 min each on 4 vCPUs (Intel Xeon).", "r²SCAN+U+rVV10 single point, 7 runs (36 atoms, spin-polarised): from 74 s to 2.5 min (both of those: 9 k-points) on 16 vCPUs, summing to 13 min.", "UppASD, classical Heisenberg Monte Carlo temperature scan with the model's ground state (2 spins and 12 couplings per cell, supercells of some thousands of spins): 23 s on 16 vCPUs (Intel Xeon).", "Together these used 3.9 vCPU-hours."]}}